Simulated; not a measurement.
{"formula": "SrCaO2", "space_group": "R-3m", "property": "infrared spectrum", "method": {"name": "r²SCAN, from the harmonic vibrations at Γ and the Born charges", "program": "dft", "known_error": "In our tests of r²SCAN on 200 measured infrared and Raman lines of 41 crystals, half of the frequencies were within 1.6% and nine in ten within 7%, soft ones worst, but no intensity was compared with a measurement."}, "notes": ["By symmetry, the optical modes are A1g + Eg, seen in Raman spectra alone; and 2A2u + 2Eu, seen in infrared spectra alone.", "Only a few kinds of bond are examined in naming a mode's motion, so it may also stretch others.", "The lines are at their harmonic, transverse frequencies. Stability away from Γ wasn't calculated. Intensities are areas, averaged over directions and for a mole of the formula as it's written. A relative one has the largest as 100, and is null where symmetry forbids the line. Brackets give the direction of the field that is absorbed. Only the main shares of the kinetic energy are given.", "The remaining notes are on the crystal's structure and ground state.", "The gap in r²SCAN is typically 20 to 30% too narrow, by our tests."], "caution": "The crystal's structure or ground state is in some doubt; see the notes after the results.", "values": {"infrared_active_lines": 4, "strongest_line_cm-1": 242, "its_intensity_km_per_mol": 1767, "total_intensity_km_per_mol": 2660, "highest_polar_longitudinal_frequency_cm-1": 520, "lines": [{"frequency_cm-1": 140, "symmetry": "Eu (⊥ c)", "relative_intensity": 0, "raman_active": false, "kinetic_energy": "Ca 58%, Sr 39%"}, {"frequency_cm-1": 236, "symmetry": "A2u (∥ c)", "relative_intensity": 42, "raman_active": false, "kinetic_energy": "O 75%, Sr 25%", "motion": "stretches Sr–O"}, {"frequency_cm-1": 242, "symmetry": "Eu (⊥ c)", "relative_intensity": 100, "raman_active": false, "kinetic_energy": "O 77%, Ca 17%", "motion": "stretches Ca–O and Sr–O"}, {"frequency_cm-1": 292, "symmetry": "Eg", "relative_intensity": null, "raman_active": true, "kinetic_energy": "O 100%", "motion": "stretches Sr–O and Ca–O"}, {"frequency_cm-1": 314, "symmetry": "A2u (∥ c)", "relative_intensity": 9, "raman_active": false, "kinetic_energy": "Ca 75%, Sr 20%"}, {"frequency_cm-1": 457, "symmetry": "A1g", "relative_intensity": null, "raman_active": true, "kinetic_energy": "O 100%", "motion": "stretches Sr–O and Ca–O"}]}, "structure": {"cell": {"a": 3.517, "c": 17.289}, "sites": [["Sr", "3a", 0, 0, 0], ["Ca", "3b", 0, 0, 0.5], ["O", "6c", 0, 0, 0.2452]], "relaxed_in": "r²SCAN", "starting_structure": "a calculated one from the Alexandria database"}, "ground_state": {"method": "r²SCAN", "program": "dft", "energy_above_hull_meV_per_atom": 28, "magnetic_order": "none"}, "notes_on_the_results": {"notes": ["The Born charges, as means over directions and each element's atoms, are 2.43 for Sr, 2.33 for Ca and −2.38 for O.", "The remaining notes are on the crystal's structure and ground state.", "Learned potentials relaxed some other structures of this formula and put them higher, and DFT didn't calculate them, so one may still be lower."]}, "run_times": {"this_property": ["r²SCAN DFPT Γ-point phonons, permittivity and Born charges with their ground state (4 atoms, 196 k-points, further k-points of its own for the field's response): 17 s on 4 vCPUs (AMD EPYC)."]}}